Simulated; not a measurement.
{"reaction": "Ti(OiPr)4 + H2O → Ti(OH)(OiPr)3 + iPrOH", "what": "Exchange of OiPr in tetraisopropoxotitanium (TTIP) with H2O, in the gas", "ligands": {"OiPr": "isopropoxo", "OH": "hydroxo"}, "about": "Each species is calculated as one uncharged molecule in vacuum, in its lowest form found, whatever its form in a real solid, liquid or vapour. Molecules are chosen to fill series, and some have never been made.", "series": ["Exchange of OiPr in M(OiPr)4 with H2O, in the gas", "Exchange of X in TiX4 with H2O, in the gas", "Exchange of OiPr in Ti(OiPr)4 with a co-reactant, in the gas"], "method": {"program": "The DFT code, in Gaussian basis sets, with all electrons and scalar relativity (X2C).", "structures": "Shapes, conformers and spins were searched with the learned potential OrbMol-v2. The lowest few of each spin were then relaxed in PBE0-D3(BJ), which also gave the harmonic vibrations. That used x2c-TZVPPall on C and H, and the energies' basis on other atoms.", "energies": "Single points on those structures, each with a search for lower electronic states, in x2c-TZVPPall (quadruple zeta from K on) with added diffuse functions, and with no counterpoise correction. Open shells are unrestricted, and so is a singlet where that lowers it. Each species has the spin that is lowest in ωB97M-V, which is the main method. ωB97M(2) is a double hybrid.", "thermal_terms": "An ideal gas at 1 bar, of rigid rotors with PBE0-D3(BJ)'s unscaled harmonic vibrations. The entropy of modes under about 100 cm⁻¹ is damped by Grimme's formula. Only one conformer counts, so entropies and free energies of floppy molecules are rough. All the methods share these terms, and the spin–orbit shift.", "charges_and_bond_orders": "Intrinsic charges and spin populations come from the DFT code's own form of intrinsic atomic orbitals, and bond orders are Wiberg–Mayer indices in similar orbitals.", "spin_orbit_coupling": "Only degenerate radicals' first-order lowering is counted, from their PBE0 orbitals, or for a free atom from the DFT code's built-in PBE atom."}, "check_against_measurements": "This reaction counts as unchecked, as the check had too few cases like it. On 30 measured exchange enthalpies (nearly all the mean, per ligand, of replacing all of a centre's halides, methyls or hydrides with HF or water), ωB97M-V is off by a mean of 5 kJ/mol (11%), and passes the marks that were set beforehand.", "check_of_the_search": "Of 139 random reactions that were searched again, with 2.5 times the effort and other random starts, 0 of 263 species and 2 of 32 saddles came out over 4 kJ/mol lower. The largest fall in a barrier was 41 kJ/mol (13%). The reaction enthalpies moved by a mean of 0.1 kJ/mol (0.04%). That leaves out 1 whose repeat hadn't ended.", "products_less_reactants": {"enthalpy_at_298_K_kJ_per_mol": {"ωB97M-V": 15.0, "PBE0-D3(BJ)": 16.8, "r²SCAN-D4": 15.8, "ωB97M(2)": 18.5}, "agreement": "The 4 values agree on its sign. They span 3 kJ/mol, or 23% of ωB97M-V's.", "its_parts_kJ_per_mol": {"ωB97M-V electronic energy": 15.2, "spin–orbit shift": 0.0, "PBE0-D3(BJ) zero-point energy": 3.3, "heating to 298 K": -3.5}, "PBE0-D3(BJ)_entropy_at_298_K_J_per_mol_K": 41, "ωB97M-V_Gibbs_energy_at_1_bar_kJ_per_mol": {"298 K": 3, "500 K": -8, "700 K": -20}, "D3(BJ)_dispersion's_part_of_PBE0's_value_kJ_per_mol": 11.8}, "barrier": {"path": "One step, in the reactant's spin, in which one molecule of the co-reactant binds to the centre, and passes a hydrogen to the leaving ligand's donor atom. No other mechanism was searched, and one may be faster. Any complex of the two reactants isn't calculated here. Where a Lewis acid meets a base such as NH3 or H2O, the barrier from their complex can be higher by 100 kJ/mol or more.", "search": "It's the lowest found in 48 tries with the learned potential OrbMol-v2, refined in PBE0-D3(BJ). Only the potential's own saddle, which lies close by, was followed downhill to both sides.", "check_against_measurements": "This kind of step is unchecked, as the check had no such case. A check on 9 measured activation energies (of β-hydride elimination from alkyls of B, Al and Ga, and of the decay of SiH4, Si2H6 and GeH4) missed its marks, as only 5 gave a saddle in PBE0. With ωB97M-V added for such saddles, 9 of the same cases give one, and ωB97M-V is off by a mean of 10 kJ/mol (6.3%), and most on Si2H6, whose saddle lies under its products. Its changes between like molecules are 83% off, and too few are clear for a verdict.", "notes": ["In enthalpy the saddle lies below the separate products, so parting those takes more than this barrier."], "from_the_separate_reactants_to_the_saddle_without_tunnelling": {"enthalpy_at_298_K_kJ_per_mol": {"ωB97M-V": 13.9, "PBE0-D3(BJ)": 13.1, "r²SCAN-D4": 3.8, "ωB97M(2)": 12.9}, "agreement": "The 4 values leave its sign open, as at least one is within 4 kJ/mol of zero. They span 10 kJ/mol, or 73% of ωB97M-V's.", "its_parts_kJ_per_mol": {"ωB97M-V electronic energy": 19.9, "spin–orbit shift": 0.0, "PBE0-D3(BJ) zero-point energy": -0.7, "heating to 298 K": -5.4}, "PBE0-D3(BJ)_entropy_at_298_K_J_per_mol_K": -155, "ωB97M-V_Gibbs_energy_at_1_bar_kJ_per_mol": {"298 K": 60, "500 K": 91, "700 K": 122}, "D3(BJ)_dispersion's_part_of_PBE0's_value_kJ_per_mol": -5.5}, "saddle_in_PBE0-D3(BJ)": {"imaginary_wavenumber_cm⁻¹": 798, "breaking": [{"bond": "O–H", "length_Å": 1.268, "order": 0.36}, {"bond": "Ti–O", "length_Å": 2.052, "order": 0.43}], "forming": [{"bond": "O–H", "length_Å": 1.14, "order": 0.47}, {"bond": "Ti–O", "length_Å": 2.089, "order": 0.41}], "moving_hydrogen's_intrinsic_charge_e": 0.37, "centre's_intrinsic_charge_e": 1.53, "atoms_Å": "Ti 0.000 0.000 0.000; C -1.376 -2.436 2.301; C -1.572 -2.405 0.798; C -1.645 -3.794 0.198; O -0.509 -1.710 0.189; H -2.204 -2.955 2.787; H -1.322 -1.421 2.699; H -0.447 -2.953 2.551; H -2.498 -1.861 0.574; H -2.487 -4.350 0.614; H -1.770 -3.737 -0.884; H -0.726 -4.347 0.409; C -1.179 2.027 -3.734; C -0.521 0.892 -2.977; C -1.128 -0.456 -3.313; O -0.604 1.152 -1.586; H -0.731 2.981 -3.457; H -2.247 2.068 -3.505; H -1.066 1.889 -4.811; H 0.547 0.874 -3.218; H -2.192 -0.469 -3.062; H -0.638 -1.257 -2.754; H -1.026 -0.671 -4.379; C 2.827 -2.287 -0.953; C 2.498 -0.946 -1.581; C 3.729 -0.091 -1.808; O 1.596 -0.258 -0.765; H 3.474 -2.874 -1.609; H 3.343 -2.137 -0.002; H 1.912 -2.849 -0.762; H 2.012 -1.125 -2.552; H 4.231 0.100 -0.857; H 4.432 -0.594 -2.476; H 3.453 0.867 -2.249; C 1.946 -0.328 3.042; C 1.648 0.942 2.268; C 1.530 2.152 3.171; O 0.443 0.792 1.551; H 1.148 -0.530 3.760; H 2.020 -1.180 2.363; H 2.888 -0.236 3.586; H 2.456 1.111 1.544; H 2.462 2.321 3.714; H 0.729 2.003 3.899; H 1.302 3.045 2.587; O -1.990 0.627 0.121; H -1.567 1.100 -0.977; H -2.184 1.261 0.811"}}, "rates": {"method": "Transition-state theory for this one path, with no tunnelling or recrossing, for a free precursor molecule in 100 Pa of the co-reactant. It's capped where the step or its reverse would outrun the collisions of hard spheres 5 Å across. Where the two bind by over about 90 kJ/mol, most of the precursor can be held as their complex, and reacts more slowly than this. It's the forward rate alone, in the high-pressure limit, so a small molecule at a reactor's pressure can be far slower, and a surface far faster. The rates aren't checked against measurements, and an error of 10 kJ/mol changes one 8-fold at 300 °C. The methods share their entropies, whose error can be tenfold too, and isn't in the spread.", "200 °C": {"log10_of_the_rate_per_s": {"ωB97M-V": 0.4, "PBE0-D3(BJ)": 0.4, "r²SCAN-D4": 1.5, "ωB97M(2)": 0.5}, "spread_across_methods_in_powers_of_ten": 1.1, "in_ωB97M-V": {"set_by": "the saddle", "ΔH_kJ_per_mol": 14, "log10_of_the_prefactor_of_exp(−ΔH/RT)_per_s": 1.9}}, "300 °C": {"log10_of_the_rate_per_s": {"ωB97M-V": 0.7, "PBE0-D3(BJ)": 0.8, "r²SCAN-D4": 1.6, "ωB97M(2)": 0.8}, "spread_across_methods_in_powers_of_ten": 0.9, "in_ωB97M-V": {"set_by": "the saddle", "ΔH_kJ_per_mol": 14, "log10_of_the_prefactor_of_exp(−ΔH/RT)_per_s": 2.0}}, "400 °C": {"log10_of_the_rate_per_s": {"ωB97M-V": 1.0, "PBE0-D3(BJ)": 1.0, "r²SCAN-D4": 1.8, "ωB97M(2)": 1.1}, "spread_across_methods_in_powers_of_ten": 0.8, "in_ωB97M-V": {"set_by": "the saddle", "ΔH_kJ_per_mol": 15, "log10_of_the_prefactor_of_exp(−ΔH/RT)_per_s": 2.2}}}, "species": [{"species": "Ti(OiPr)4", "name": "tetraisopropoxotitanium (TTIP)", "formula": "C12H28O4Ti", "spin": "singlet", "starts_relaxed": {"by the learned potential": 56, "by DFT, until clearly higher": 2}, "in_PBE0-D3(BJ)": {"bonds_to_the_centre": [{"ligand": "OiPr", "count": 4, "distances_Å": {"Ti–O": 1.792}, "bond_order": 0.98, "relaxed_force_constant_N_per_m": 344, "ligand's_intrinsic_charge_e": -0.37}], "angles_degrees": {"O–Ti–O": [108, 109, 110, 111]}, "centre's_charge_e": {"intrinsic": 1.48, "Bader": 2.32}, "dipole_moment_D": 1.73, "highest_filled_level_eV": -7.33, "orbital_gap_eV": 6.83, "zero_point_energy_kJ_per_mol": 1031.8, "entropy_at_298_K_J_per_mol_K": 687, "strongest_harmonic_infrared_bands_[cm⁻¹,km/mol]": [[626, 299], [1033, 577], [1175, 992], [1192, 406], [3129, 300]], "atoms_Å": "Ti 0.000 0.000 0.000; C -1.862 -3.023 0.758; C -2.476 -1.800 0.104; C -2.776 -2.026 -1.366; O -1.633 -0.690 0.260; H -2.532 -3.881 0.680; H -1.664 -2.831 1.813; H -0.916 -3.273 0.273; H -3.416 -1.559 0.619; H -3.481 -2.850 -1.496; H -3.209 -1.130 -1.812; H -1.857 -2.272 -1.905; C -1.978 2.315 -1.919; C -0.645 1.803 -2.430; C -0.793 0.951 -3.676; O 0.007 1.066 -1.431; H -1.836 2.925 -1.026; H -2.628 1.476 -1.659; H -2.476 2.921 -2.678; H -0.002 2.662 -2.665; H -1.430 0.089 -3.467; H 0.180 0.590 -4.010; H -1.245 1.527 -4.486; C 3.101 -0.879 -1.675; C 2.093 -1.902 -1.184; C 1.335 -2.549 -2.328; O 1.195 -1.304 -0.287; H 3.828 -1.343 -2.345; H 2.588 -0.080 -2.215; H 3.637 -0.438 -0.834; H 2.626 -2.684 -0.627; H 0.795 -1.788 -2.896; H 2.019 -3.064 -3.005; H 0.615 -3.275 -1.948; C 0.696 3.345 1.372; C 1.264 2.027 1.865; C 2.691 1.812 1.394; O 0.444 0.967 1.453; H 0.702 3.369 0.280; H -0.332 3.468 1.716; H 1.288 4.185 1.740; H 1.254 2.027 2.963; H 3.351 2.590 1.784; H 2.736 1.841 0.302; H 3.061 0.842 1.730"}}, {"species": "H2O", "name": "water", "formula": "H2O", "smiles": "O", "spin": "singlet"}, {"species": "Ti(OH)(OiPr)3", "name": "hydroxotriisopropoxotitanium", "formula": "C9H22O4Ti", "spin": "singlet", "starts_relaxed": {"by the learned potential": 72, "by DFT, until clearly higher": 2}, "in_PBE0-D3(BJ)": {"bonds_to_the_centre": [{"ligand": "OH", "count": 1, "distances_Å": {"Ti–O": 1.824}, "bond_order": 0.93, "relaxed_force_constant_N_per_m": 334, "ligand's_intrinsic_charge_e": -0.43}, {"ligand": "OiPr", "count": 3, "distances_Å": {"Ti–O": 1.783}, "bond_order": 1.0, "relaxed_force_constant_N_per_m": 361, "ligand's_intrinsic_charge_e": -0.35}], "angles_degrees": {"O–Ti–O": [108, 110, 111]}, "centre's_charge_e": {"intrinsic": 1.5, "Bader": 2.33}, "dipole_moment_D": 2.4, "highest_filled_level_eV": -7.6, "orbital_gap_eV": 7.0, "zero_point_energy_kJ_per_mol": 807.9, "entropy_at_298_K_J_per_mol_K": 613, "strongest_harmonic_infrared_bands_[cm⁻¹,km/mol]": [[736, 217], [1036, 364], [1173, 667], [1228, 187], [3133, 191]], "atoms_Å": "Ti 0.000 0.000 0.000; O 1.317 -0.300 1.226; H 1.305 -0.932 1.943; C -0.655 2.159 -2.960; C 0.701 1.806 -2.379; C 1.448 0.801 -3.233; O 0.551 1.313 -1.073; H -1.172 2.876 -2.321; H -0.548 2.599 -3.954; H -1.273 1.262 -3.046; H 1.300 2.722 -2.302; H 1.609 1.194 -4.239; H 2.418 0.572 -2.790; H 0.878 -0.127 -3.307; C -2.089 -2.960 -0.262; C -1.283 -2.398 -1.417; C -2.164 -1.741 -2.463; O -0.334 -1.480 -0.943; H -2.635 -2.157 0.239; H -2.807 -3.703 -0.616; H -1.431 -3.436 0.467; H -0.725 -3.216 -1.891; H -2.729 -0.920 -2.015; H -1.560 -1.342 -3.278; H -2.872 -2.459 -2.880; C -3.562 1.393 0.007; C -2.507 1.421 1.095; C -1.885 2.795 1.258; O -1.515 0.469 0.818; H -3.985 0.392 -0.092; H -3.122 1.680 -0.951; H -4.372 2.088 0.235; H -2.973 1.128 2.045; H -1.399 3.100 0.329; H -2.646 3.535 1.514; H -1.133 2.783 2.048"}}, {"species": "iPrOH", "name": "isopropanol", "formula": "C3H8O", "smiles": "CC(C)O", "spin": "singlet"}], "run_times": ["search over shapes, conformers and spins, with the learned potential OrbMol-v2, 4 runs (3 to 45 atoms): 13 to 1,999 s each on 4 vCPUs (AMD EPYC).", "PBE0-D3(BJ) relaxations and vibrations, in the DFT code, 2 runs (36 to 45 atoms): 348 to 665 s each on 16 vCPUs (AMD EPYC).", "single points in four functionals, with PBE0's charges and bond orders, in the DFT code, 2 runs (36 to 45 atoms): 179 to 293 s each on 16 vCPUs (AMD EPYC).", "PBE0-D3(BJ) relaxations and vibrations, in the DFT code, 2 runs (3 to 12 atoms): 7 to 21 s each on 4 vCPUs (AMD EPYC).", "single points in four functionals, with PBE0's charges and bond orders, in the DFT code, 2 runs (3 to 12 atoms): 13 to 40 s each on 4 vCPUs (AMD EPYC).", "search for the saddle point, with the learned potential OrbMol-v2 (48 atoms): 2,744 s on 4 vCPUs (AMD EPYC).", "PBE0-D3(BJ) saddle search and vibrations, in the DFT code (48 atoms): 237 s on 32 vCPUs (AMD EPYC).", "single points in four functionals, with PBE0's charges and bond orders, in the DFT code (48 atoms): 176 s on 32 vCPUs (AMD EPYC)."]}